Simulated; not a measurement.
{"formula": "NaEuMnH6", "space_group": "F-43m", "property": "relaxed structure and formation energy", "method": {"name": "r²SCAN", "program": "dft", "known_error": "On compounds other than oxides and halides in our tests, it missed measured formation enthalpies by 0.06 eV per atom and volumes by 1.6% on average. Its competing phases and elements may have used any of our builds. Put on one zero, their energies agreed within 0.13 meV per atom in nine of ten, but about one magnetic run in fifty ended in another state."}, "notes": ["A learned potential took the relaxation's first steps, and DFT finished it. No distortion of lower symmetry was looked for, except any that an order of spins or orbitals brings, so the crystal may be unstable against one.", "The hull is built from a list of measured and predicted phases of these elements, in the same method. Most of those were relaxed by a learned potential and then loosely by DFT, which in a few left the potential's cell as it was.", "In our tests the cohesive energies of 22 transition metals missed by 0.4 eV per atom on average, and a compound carries its elements' errors in proportion.", "The formation energy leaves out zero-point energy, which matters with so much hydrogen.", "Our list of phases has no other structure of this formula, so none was compared.", "r²SCAN can make the volume of a compound of divalent Eu 5% too small.", "r²SCAN can choose the wrong magnetic order, or give one to a crystal that really has none."], "values": {"formation_energy_eV_per_atom": -0.365, "energy_above_hull_meV_per_atom": 0, "cohesive_energy_eV_per_atom": 2.64, "band_gap_eV": 0.1, "gap_is_direct": true, "least_direct_gap_eV": 0.1, "density_g_per_cm3": 4.18, "volume_Å3_per_atom": 10.42, "magnetic_order": "ferrimagnetic", "kind_of_order_is_decided_in_this_method": true, "net_moment_μB_per_formula_unit": 5.0, "dimensions_of_bonding": 3, "is_polar": false, "nearest_neighbours_Å": {"Mn–H": 1.64, "Eu–H": 2.56, "Na–H": 2.56}, "neighbours": {"Na": "12 H at 2.56 Å [NaH₁₂ cuboctahedron]", "Eu": "12 H at 2.56 Å and 4 Mn at 3.12 Å [EuH₁₂ cuboctahedron]", "Mn": "6 H at 1.64 Å, 4 Na at 3.12 Å and 4 Eu at 3.12 Å [MnH₆ octahedron]", "H": "1 Mn at 1.64 Å, 2 Na at 2.56 Å and 2 Eu at 2.56 Å"}, "shortest_distances_of_other_pairs_Å": {"Na–Eu": 3.61}, "lowest_mixture_of_other_formulas": [{"formula": "Na3MnH7", "space_group": "P4_2/mnm", "share_of_atoms": 0.407, "formation_energy_eV_per_atom": -0.199, "structure_is_by_analogy": true}, {"formula": "Eu2MnH6", "space_group": "Fm-3m", "share_of_atoms": 0.333, "formation_energy_eV_per_atom": -0.528, "structure_is_by_analogy": true}, {"formula": "EuMnH5", "space_group": "Pnma", "share_of_atoms": 0.259, "formation_energy_eV_per_atom": -0.364, "structure_is_by_analogy": true}], "energy_above_that_mixture_meV_per_atom": -14}, "structure": {"cell": {"a": 7.212}, "sites": [["Na", "4a", 0, 0, 0], ["Eu", "4b", 0.5, 0.5, 0.5], ["Mn", "4c", 0.25, 0.25, 0.25], ["H", "24g", 0.0224, 0.25, 0.25]], "relaxed_in": "r²SCAN", "before_relaxation": {"source": "a calculated one, made by putting other elements into a structure from the Materials Project or the Crystallography Open Database and relaxing it with the learned potential PET-OMat", "space_group": "F-43m", "cell": {"a": 7.21}, "sites": [["Na", "4a", 0, 0, 0], ["Eu", "4b", 0.5, 0.5, 0.5], ["Mn", "4c", 0.25, 0.25, 0.25], ["H", "24g", 0.0195, 0.25, 0.25]]}}, "notes_on_the_results": {"notes": ["Through its 12 H, Na shares faces with 6 Eu and 4 Mn, and corners with 12 Na. Through its 12 H, Eu shares faces with 6 Na and 4 Mn, and corners with 12 Eu. Through its 6 H, Mn shares faces with 4 Na and 4 Eu.", "The formation energy is relative to bcc Na, distorted bcc Eu (antiferromagnetic in r²SCAN), antiferromagnetic δ-Mn (lower in r²SCAN than its usual form) and H₂ molecules.", "A distortion to a lower symmetry strains the crystal by up to 1.0% and shifts atoms by up to 0.03 Å, which is averaged out in the structure that is given. Before that averaging, Eu has 12 H (2 at 2.54, 2 at 2.55 and 8 at 2.56 Å).", "The band gap is direct, at X. Both edges of the gap belong to the majority spin. r²SCAN puts europium's filled 4f states too high, so the real gap may be much wider than r²SCAN's."]}, "run_times": {"relaxation_and_ground_state": ["r²SCAN single point, 7 runs (9 atoms, spin-polarised): from 20 s (5×5×5 k-mesh) to 55 s (1,024 k-points) on 4 vCPUs, summing to 3.6 min.", "r²SCAN single point, 6 runs (spin-polarised, light settings): from 8 s (18 atoms, 256 k-points) to 33 s (36 atoms, 128 k-points) on 16 vCPUs (AMD EPYC), summing to 1.9 min.", "r²SCAN relaxation (9 atoms, 432 k-points, spin-polarised, 5 steps): 85 s on 4 vCPUs (Intel Xeon).", "r²SCAN relaxation (18 atoms, 192 k-points, spin-polarised, 9 steps): 2.5 min on 16 vCPUs (AMD EPYC).", "r²SCAN single point, 8 runs (spin-polarised): from 5 s to 14 s (both of those: 18 atoms, 256 k-points, light settings) on 16 vCPUs, summing to 71 s.", "r²SCAN single point (9 atoms, 432 k-points, spin-polarised): 18 s on 4 vCPUs (AMD EPYC).", "r²SCAN relaxation, 4 runs (18 atoms, spin-polarised): from 10 s (96 k-points, 5 steps) to 25 s (480 k-points, 5 steps) on 16 vCPUs (AMD EPYC), summing to 65 s.", "r²SCAN single point with band energies (9 atoms, 432 k-points, bands at 225 k-points, spin-polarised): 12 s on 16 vCPUs (AMD EPYC).", "r²SCAN single point with band energies (9 atoms, 432 k-points, bands at 15 k-points, spin-polarised): 26 s on 4 vCPUs (Intel Xeon).", "Together these used 2.2 vCPU-hours."]}}